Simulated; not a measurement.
{"formula": "BaMgAu2Al", "space_group": "I-4m2", "property": "Mössbauer parameters", "of": {"nucleus": "197Au"}, "method": {"name": "r²SCAN", "program": "dft", "known_error": "Those of linear gold(I) were 11 to 38% too small, and those of square-planar gold(III) up to 1.9 mm/s off, most of all where the measured one is near zero."}, "notes": ["Spin–orbit coupling is left out, which can move the gradients at and beside Au. In our tests it moved some heavy elements' by next to nothing, and Bi's in Bi₂Se₃ by over half.", "The line was fitted to shifts from −1.47 to +2.45 mm/s, so one outside that range may be further off."], "values": {"sites": {"Au": {"isomer_shift_mm_per_s": null, "quadrupole_splitting_mm_per_s": 1.94, "Vzz_1e21_V_per_m2": 18.0, "asymmetry": 0.31, "Vzz_axis": "at right angles to c"}}}, "structure": {"cell": {"a": 4.485, "c": 11.983}, "sites": [["Ba", "2a", 0, 0, 0], ["Mg", "2c", 0, 0.5, 0.25], ["Au", "4e", 0, 0, 0.3717], ["Al", "2d", 0, 0.5, 0.75]], "relaxed_in": "r²SCAN", "starting_structure": "a calculated one from the Alexandria database"}, "ground_state": {"method": "r²SCAN", "program": "dft", "energy_above_hull_meV_per_atom": 18, "magnetic_order": "none"}, "notes_on_the_results": {"notes": ["The parameters are for atoms at rest. Velocities are for the γ ray of 77.3 keV. The splitting has the sign of eQVzz, for the ground level's tabulated quadrupole moment Q of +547 mb (Stone, IAEA, INDC(NDS)-0833, 2021).", "At Au the isomer shift comes out as +5.90 mm/s.", "By Löwdin's projections in the DFT code, Au's d orbitals hold 9.69 electrons, and dxy + dx²−y² − (dxz + dyz)/2 − dz² is −0.03, with z along the axis of Vzz. These counts move charge from anions to cations, so they compare only between sites with like neighbours, and to about 0.03 electron. A positive imbalance makes Vzz more positive, but uneven p orbitals, which aren't counted, often outweigh it.", "The isomer shift is against a source in Pt, from the density at the nucleus by a straight line that is fitted to the measured shifts of 12 sites. It misses those by nearly a fifth of their range, so the shift isn't given as a value."]}, "run_times": {"this_property": ["r²SCAN single point with electric field gradients (5 atoms, 3,888 k-points): 1.9 min on 4 vCPUs (Intel Xeon).", "r²SCAN single point with electric field gradients on a coarser k-mesh as a check (5 atoms, 1,600 k-points): 16 s on 4 vCPUs (Intel Xeon).", "r²SCAN single point (5 atoms, 864 k-points): 23 s on 4 vCPUs (AMD EPYC).", "Together these used 10 vCPU-minutes."]}}